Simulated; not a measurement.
{"formula": "CsBa2YI8", "space_group": "P2/m", "property": "Bader charges", "method": {"name": "r²SCAN+rVV10, with Bader's analysis of the density", "program": "our DFT code", "known_error": "In our tests on over 100 crystals, our DFT code's and VASP's mean charges of an element differed by 0.01 e in the median, and by about 0.3 e at most, in perchlorates, where our DFT code's match a calculation with all the electrons."}, "notes": ["A Bader charge is not an oxidation state: in a salt it's usually smaller, and in an alloy it also counts how the atoms share the space.", "Our own script averages the atoms' charges, and gives any maximum of the density on a bond between two like atoms of a non-metal or metalloid to those atoms.", "The values leave out spin–orbit coupling.", "The remaining notes are on the crystal's structure and ground state.", "The gap of a halide in r²SCAN+rVV10 is typically 25 to 35% too narrow, by our tests.", "With spin–orbit coupling a gap in r²SCAN+rVV10 is usually too narrow, so it needn't be nearer the real one than the gap without."], "structure": {"cell": {"a": 7.646, "b": 10.504, "c": 7.609, "beta": 90.77}, "sites": [["Cs", "1a", 0, 0, 0], ["Ba", "2l", 0.5, 0.2542, 0.5], ["Y", "1b", 0, 0.5, 0], ["I", "2m", 0.2457, 0, 0.4109], ["I", "2n", 0.2236, 0.5, 0.341], ["I", "4o", 0.2416, 0.2971, 0.8641]], "relaxed_in": "r²SCAN+rVV10", "starting_structure": "a calculated one from the Alexandria database"}, "values": {"mean_charges_e": {"Cs": 0.82, "Ba": 1.53, "Y": 2.0, "I": -0.74}, "mean_basin_volumes_Å3": {"Cs": 40.1, "Ba": 30.8, "Y": 16.1, "I": 57.4}}, "ground_state": {"method": "r²SCAN+rVV10", "program": "our DFT code", "energy_above_hull_meV_per_atom": 109, "magnetic_order": "none"}, "notes_on_the_results": {"notes": ["The basins leave out 6% of the cell, where the density is under 0.001 electrons per bohr³."]}, "run_times": {"this_property": ["Our DFT code, r²SCAN+rVV10 single point with Bader charges (12 atoms, 72 k-points): 28 s on 16 vCPUs (Intel Xeon)."]}}